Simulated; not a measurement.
{"formula": "BaRh6Ge4", "space_group": "P-6m2", "property": "optical response and colour of a metal", "method": {"name": "r²SCAN", "program": "dft", "known_error": "In our tests on 21 metals, its reflectance near 633 nm missed the measured one by 4 percentage points in the median, but by 19 to 28 in copper, TiN and AuAl₂, and in an earlier test by 38 in VN."}, "notes": ["The spectrum is that of independent particles, without local fields or spin–orbit coupling. The free electrons' damping isn't calculated, but taken as 0.1 eV. The transitions between bands are smeared by 0.1 eV, and their lifetimes, which would smooth peaks and dips, are left out.", "A reflectance is a flat surface's at normal incidence, and the colour is that of its mirror reflection in daylight. They and ε are means over polarisations. The film is free-standing and has that mean ε, and the sunlight is AM1.5G. The sphere is far smaller than the wavelength, and a value for a range is a mean over photon energy.", "The lowest plasmon is taken as the first energy at which ε₁ rises through zero with an ε₂ under 2, or under 5 if that zero is sharp. The strongest peak of energy loss can lie far higher. Over 8 eV ε₁ often grazes zero, so the plasmon can be many eV wide, and another zero could have counted. Its energy hasn't been tested against measurement."], "structure": {"cell": {"a": 7.246, "c": 3.897}, "sites": [["Ba", "1a", 0, 0, 0], ["Rh", "3j", 0.5333, 0.4667, 0], ["Rh", "3k", 0.2039, 0.7961, 0.5], ["Ge", "1c", "1/3", "2/3", 0], ["Ge", "3k", 0.797, 0.203, 0.5]], "relaxed_in": "r²SCAN", "starting_structure": "a calculated one from the Alexandria database"}, "values": {"unscreened_plasma_energy_of_free_electrons_eV": 3.0, "least_unscreened_plasma_energy_over_polarisations_eV": 2.86, "polarisation_of_plasmon_and_onset": "along c", "lowest_plasmon_eV": 19.02, "interband_onset_eV": null, "reflectance_percent": {"450 nm": 49, "550 nm": 54, "633 nm": 58, "650 nm": 58}, "permittivity_at_633_nm": {"ε1": -0.58, "ε2": 24}, "interband_ε2": {"0.5 eV": 38, "0.75 eV": 47, "1 eV": 33, "1.25 eV": 29, "1.5 eV": 28, "2 eV": 23, "3 eV": 14, "5 eV": 7.9}, "plasmonic_quality_−ε1/ε2_at_633_nm": 0.02, "colour_CIELAB": {"L*": 78, "a*": 1, "b*": 5, "C*": 5}, "sunlight_absorbed_by_an_opaque_piece_percent": 44, "daylight_through_a_10_nm_film_percent": 23, "width_of_hyperbolic_range_eV": 0.0, "absorption_of_a_small_sphere_in_water_um2_per_um3": {"400 to 700 nm": 15, "700 to 1350 nm": 4.3}, "mean_interband_ε2_from_800_to_2500_nm": 35}, "ground_state": {"method": "r²SCAN", "program": "dft", "energy_above_hull_meV_per_atom": 7, "magnetic_order": "none"}, "notes_on_the_results": {"notes": ["The free electrons' plasma energy is 3.00 eV (2.9 across c and 3.2 along c). The plasmon is given for light polarised along c, where the crystal conducts best. That polarisation's ε₁ first rises through zero at 0.53 eV, but with an ε₂ of 30 that is too damped to count as a plasmon. The lowest zero that is sharp, or has little loss, is the plasmon at 19.02 eV.", "Up to 8 eV, the mean ε₂ of the transitions between bands has a local peak of 48 at 0.7 eV. For light polarised along c, the ε₂ of the transitions between bands is already over 1 at 0.3 eV, the lowest energy that is looked at, so no onset is given. A clear window, in which it stays under 1 just above the plasmon, is looked for only where the plasmon lies under 5 eV.", "At 633 nm, by axis, ε is −3.6 + 24i across c and 5.4 + 25i along c. Depending on the polarisation, it reflects 59% across c and 54% along c, a contrast of 5 points.", "The absorption of a small sphere of it in water has no strong, clear peak between 0.5 and 5 eV, but rises to 57 μm² per μm³ by 5 eV. The sphere's plasmon needs ε₁ near −3.5 and a small ε₂.", "From 4.37 eV to 6.92 eV, ε₁ is negative for one polarisation and positive for another, and that is the widest of several such stretches. But to count as hyperbolic it has to be larger in size than ε₂ in both, and no such range is 0.05 eV wide. Within that stretch it comes nearest at 5.52 eV, where ε is 0.78 + 7.1i across c and −2.0 + 6.8i along c."]}, "run_times": {"this_property": ["r²SCAN single point with independent-particle optics (11 atoms, 396 k-points, 175 bands, k·p interpolation between the k-points): 2.3 min on 4 vCPUs (AMD EPYC)."]}}